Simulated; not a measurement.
{"formula": "BaZrO3", "space_group": "Imma", "property": "orbital make-up of the electronic states", "method": {"name": "r²SCAN, with Löwdin's projections of the states", "program": "our DFT code", "known_error": "In our tests on 61 crystals, our DFT code and VASP agreed within 0.05 eV on a centre and 1 point on a share nine times in ten, but another choice of orbitals often changes a share by 10 to 60% of itself, and typically moves a centre by 0.1 eV, or by 0.3 for an early metal's d and 0.7 for a metal's p."}, "notes": ["Our DFT code projects the states on free atoms' orbitals, made orthogonal by Löwdin's method, and our own script averages over energy, so counts and shares are approximate.", "A shell's centre is the mean energy of the middle 80% of its filled states, over all its element's atoms, and its marks are the means around their 10% and 90% points. Its count includes its share of the bonds, so a formally empty shell has one too.", "What a shell has below the lowest energy that is counted, as in the 2s bands of N, O and F, is left out, so its count can be short.", "Energies are from the valence-band top, and states are counted down to −12 eV, or −17 for Ba 5p. A shell may have gaps between its marks, so its centre is a mean and needn't be a level. Weight in a distant band can pull a mark far out, and the centre too.", "The shares of the highest filled and the lowest empty state are means over any states that are degenerate with them. Those within 0.3 eV can differ, since a flatter band nearby can outweigh that state.", "The rest of the states lies in shells that aren't named, such as most elements' outer s, or in no orbital, as between the atoms. Most metals' empty p shells aren't projected on, so their neighbours' counts and shares take in part of that weight.", "The empty d shell of Ba is projected on for the shares, and not for the counts.", "The d shell of Ba is wide enough to take in part of the neighbours' states, so its weight in the filled states can be too high.", "These states are calculated without spin–orbit coupling, which would split Ba 5p.", "The remaining notes are on the crystal's structure and ground state.", "The gap in r²SCAN is typically 20 to 30% too narrow, by our tests."], "structure": {"cell": {"a": 5.946, "b": 8.408, "c": 5.947}, "sites": [["Ba", "4e", 0, 0.25, 0.5], ["Zr", "4a", 0, 0, 0], ["O", "4e", 0, 0.25, 0.0098], ["O", "8g", 0.25, 0.5049, 0.25]], "relaxed_in": "r²SCAN", "starting_structure": "a calculated one from the Open Quantum Materials Database"}, "values": {"filled_shells": {"Ba 5p": {"electrons_per_atom": 5.9, "centre_eV": -10.62, "lower_mark_eV": -10.8, "upper_mark_eV": -9.8}, "Zr 4d": {"electrons_per_atom": 1.8, "centre_eV": -2.7, "lower_mark_eV": -4.2, "upper_mark_eV": -1.6}, "O 2p": {"electrons_per_atom": 5.1, "centre_eV": -1.65, "lower_mark_eV": -3.3, "upper_mark_eV": -0.4}}, "shares_within_0.3_eV_of_the_valence_band_top_percent": {"O 2p": 97, "Ba 5d": 2, "the rest": 1}, "shares_within_0.3_eV_of_the_conduction_band_bottom_percent": {"Zr 4d": 86, "Ba 5d": 11, "O 2p": 2, "the rest": 1}, "shares_of_the_highest_filled_state_percent": {"O 2p": 99, "the rest": 1}, "shares_of_the_lowest_empty_state_percent": {"Zr 4d": 86, "Ba 5d": 14}}, "ground_state": {"method": "r²SCAN", "program": "our DFT code", "energy_above_hull_meV_per_atom": 0, "magnetic_order": "none"}, "notes_on_the_results": {"notes": ["The highest energy at which Ba 5p holds most of the states is −10.41 eV, and the next band begins 6.60 eV above that.", "The remaining notes are on the crystal's structure and ground state.", "The crystal's relaxation began in space group Pnma with 20 atoms in the primitive cell, and ended within 0.03 Å of the higher symmetry of space group Imma."]}, "run_times": {"this_property": ["Our DFT code, r²SCAN single point with density of states, 2 runs (10 atoms, 6×6×6 k-mesh, 13×13×13 k-mesh for the density of states): 19 to 20 s each on 16 vCPUs (AMD EPYC).", "Of these, the runs added for the analysis of the shells (methods run: r²SCAN) used 5.3 vCPU-minutes.", "Of these, the runs added for the analysis of the band edges (methods run: r²SCAN) used 5.1 vCPU-minutes.", "A calculation may also rest on runs that weren't added for it."]}}